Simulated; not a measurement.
{"material": "AlN with Be on 16.7% of the cation sites and Zr on 16.7% of the cation sites, stress-free", "series": ["AlN with 8 X on cation sites and 8 Zr on cation sites, in a cell of 48 formula units, stress-free: the element X changes", "AlN with 8 Be on cation sites and 8 X on cation sites, in a cell of 48 formula units, stress-free: the element X changes", "AlN with n Be on cation sites and n Zr on cation sites, in a cell of 48 formula units, stress-free: the number n changes"], "method": "Plane-wave PAW DFT in our DFT code, with static nuclei, in a neutral periodic cell of 48 formula units, Al32Be8Zr8N48. Structures were searched with the learned potential PET-MAD, which also proposed the steps, and relaxed on r²SCAN+rVV10's forces at the k-point (¼, ¼, ¼). Values in r²SCAN, PBEsol and LDA are each relaxed again in that functional, on its own lattice, and HSE06's are single points on the r²SCAN+rVV10 structures. Energies, gaps and charges are taken on four k-points that include Γ, after a search for lower electronic states, which also tries spin in the main method, and in the others if the gap is narrow. A gap is between the last filled and the first empty level there, a defect's included. The smooth cutoff is centred at 570 eV, or 510 eV in HSE06. The cell's size and c/a are free, and it keeps its hexagonal or cubic shape. The cations are in one fixed quasi-random arrangement. Coordinations are Hoppe's effective ones, with their weighted bond lengths. The layered structure is the wurtzite's own cell, relaxed with each column's mean buckling held at zero, so it needn't be a minimum. Rock salt and zinc blende have a quasi-random arrangement of their own. Two cells' levels are lined up by the mean electrostatic potential at their N atoms. There is no vibrational, surface or interface energy.", "known_errors": ["The checks against measurements give mean differences, for r²SCAN+rVV10 unless another method is named. Our marks were set beforehand. A value's is in brackets, and changes between compositions or stresses have to be within 50% of their size, with 80% going the right way.", "The lattice constant a, against AlScN and GaScN films: 0.8% off on 13 values (mark 1%); the changes are 31% off; 9 of 9 go the right way. This met our marks.", "The ratio c/a, against AlScN, AlBN, GaScN and ZnMgO films: 0.9% off on 20 values (mark 1.5%); the changes are 33% off; 12 of 12 go the right way. This met our marks.", "The HSE06 gap, against AlScN, AlBN, AlYN and ZnMgO films: 12% off on 13 values (mark 10%); the changes are 39% off; 7 of 8 go the right way. This missed our marks.", "The dopant's share past which rock salt is lower than wurtzite, against where it first appears in films: 33% off on 4 values (mark 25%). This missed our marks. It's 49% against 35 to 40% in AlScN, 37% against 58% in ZnMgO, and 19% against 30% in AlCrN.", "Other dopants weren't checked, nor the effects of vacancies or strain.", "VASP's r²SCAN+rVV10 differs by 1% on 7 energies (of 339 meV per formula unit on average).", "In undoped crystals, on 33 energies (of 350 meV per formula unit on average), the differences from the RPA are 3% for r²SCAN+rVV10, 5% for r²SCAN, 9% for PBEsol, 6% for LDA and 4% for HSE06.", "A doped cell's stress-free phases are searched twice, the second time harder. So a lower form may remain.", "Another quasi-random arrangement of the dopants changed 36 energies between phases by 5% on average, and 27 meV per formula unit at most."], "energy_over_the_wurtzite_phase_meV_per_formula_unit": {"layered hexagonal (held flat)": {"r²SCAN+rVV10": 168.9, "r²SCAN": 175.6, "PBEsol": 135.2, "LDA": 135.8, "HSE06": 163.0, "methods_agree_on_the_sign": "yes"}, "rock salt": {"r²SCAN+rVV10": 241.6, "r²SCAN": 276.4, "PBEsol": 160.9, "LDA": 150.1, "HSE06": 233.2, "methods_agree_on_the_sign": "yes"}, "zinc blende": {"r²SCAN+rVV10": 61.8, "r²SCAN": 61.5, "PBEsol": 59.5, "LDA": 61.5, "HSE06": 68.2, "methods_agree_on_the_sign": "yes"}}, "lowest_of_these": {"r²SCAN+rVV10": "wurtzite", "r²SCAN": "wurtzite", "PBEsol": "wurtzite", "LDA": "wurtzite", "HSE06": "wurtzite"}, "changes": {"from": "AlN, stress-free", "the layered hexagonal (held flat) phase's energy over the wurtzite phase's, in meV per formula unit": {"r²SCAN+rVV10": -48.5, "r²SCAN": -51.8, "PBEsol": -49.5, "LDA": -45.4, "HSE06": -52.9, "methods_agree_on_the_sign": "yes"}, "the rock salt phase's energy over the wurtzite phase's, in meV per formula unit": {"r²SCAN+rVV10": -59.3, "r²SCAN": -65.8, "PBEsol": -47.8, "LDA": -43.9, "HSE06": -57.2, "methods_agree_on_the_sign": "yes"}, "the zinc blende phase's energy over the wurtzite phase's, in meV per formula unit": {"r²SCAN+rVV10": 13.9, "r²SCAN": 13.2, "PBEsol": 15.0, "LDA": 16.4, "HSE06": 15.9, "methods_agree_on_the_sign": "yes"}, "the wurtzite phase's gap, in eV": {"r²SCAN+rVV10": -2.33, "r²SCAN": -2.3, "PBEsol": -1.95, "LDA": -2.33, "HSE06": -2.27, "methods_agree_on_the_sign": "yes"}, "the wurtzite phase's last filled and first empty levels, in eV": {"HSE06": [0.8, -1.47]}}, "phases": {"wurtzite": {"search": "PET-MAD relaxed 51 starts, of which 51 kept this phase, and r²SCAN+rVV10 refined 2.", "r²SCAN+rVV10": {"a_A": 3.172, "c_A": 4.91, "c_over_a": 1.548, "mean_u": 0.3907, "least_and_most_buckling_of_a_column_A": [0.29, 0.71], "volume_per_cation_site_A3": 21.39, "by_element": {"Al": {"coordination": 4.0, "bond_A": 1.895, "bader_charge_e": 2.49}, "Be": {"coordination": 3.6, "bond_A": 1.809, "bader_charge_e": 1.73}, "Zr": {"coordination": 4.0, "bond_A": 2.061, "bader_charge_e": 2.29}, "N": {"coordination": 3.8, "bond_A": 1.903, "bader_charge_e": -2.33}}}, "r²SCAN": {"a_A": 3.177, "c_A": 4.919}, "PBEsol": {"a_A": 3.177, "c_A": 4.899}, "LDA": {"a_A": 3.153, "c_A": 4.857}, "gap_eV": {"r²SCAN+rVV10": 2.56, "r²SCAN": 2.6, "PBEsol": 2.16, "LDA": 2.09, "HSE06": 3.36}}, "layered hexagonal (held flat)": {"r²SCAN+rVV10": {"a_A": 3.309, "c_A": 4.349, "c_over_a": 1.314, "mean_u": 0.5, "least_and_most_buckling_of_a_column_A": [0.0, 0.0], "volume_per_cation_site_A3": 20.63, "by_element": {"Al": {"coordination": 4.2, "bond_A": 1.935, "bader_charge_e": 2.52}, "Be": {"coordination": 3.1, "bond_A": 1.8, "bader_charge_e": 1.74}, "Zr": {"coordination": 4.6, "bond_A": 2.087, "bader_charge_e": 2.3}, "N": {"coordination": 4.0, "bond_A": 1.937, "bader_charge_e": -2.35}}}, "r²SCAN": {"a_A": 3.313, "c_A": 4.361}, "PBEsol": {"a_A": 3.32, "c_A": 4.325}, "LDA": {"a_A": 3.296, "c_A": 4.284}, "gap_eV": {"r²SCAN+rVV10": 0.84, "r²SCAN": 0.87, "PBEsol": 0.55, "LDA": 0.47, "HSE06": 1.55}, "last_filled_and_first_empty_levels'_shifts_from_the_wurtzite_phase_eV": {"HSE06": [1.17, -0.64]}}, "rock salt": {"search": "PET-MAD relaxed 51 starts, of which 51 kept this phase, and r²SCAN+rVV10 refined 4.", "r²SCAN+rVV10": {"a_A": 4.161, "volume_per_cation_site_A3": 18.01, "by_element": {"Al": {"coordination": 5.7, "bond_A": 2.034, "bader_charge_e": 2.53}, "Zr": {"coordination": 5.6, "bond_A": 2.154, "bader_charge_e": 2.36}, "Be": {"coordination": 3.1, "bond_A": 1.755, "bader_charge_e": 1.74}, "N": {"coordination": 4.9, "bond_A": 2.0, "bader_charge_e": -2.37}}}, "r²SCAN": {"a_A": 4.169}, "PBEsol": {"a_A": 4.158}, "LDA": {"a_A": 4.125}, "gap_eV": {"r²SCAN+rVV10": 2.18, "r²SCAN": 2.21, "PBEsol": 1.72, "LDA": 1.7, "HSE06": 2.89}, "last_filled_and_first_empty_levels'_shifts_from_the_wurtzite_phase_eV": {"HSE06": [0.18, -0.28]}}, "zinc blende": {"search": "PET-MAD relaxed 51 starts, of which 51 kept this phase, and r²SCAN+rVV10 refined 2.", "r²SCAN+rVV10": {"a_A": 4.413, "volume_per_cation_site_A3": 21.48, "by_element": {"Al": {"coordination": 4.0, "bond_A": 1.896, "bader_charge_e": 2.48}, "Zr": {"coordination": 4.0, "bond_A": 2.052, "bader_charge_e": 2.26}, "Be": {"coordination": 3.8, "bond_A": 1.828, "bader_charge_e": 1.73}, "N": {"coordination": 3.9, "bond_A": 1.906, "bader_charge_e": -2.32}}}, "r²SCAN": {"a_A": 4.42}, "PBEsol": {"a_A": 4.415}, "LDA": {"a_A": 4.38}, "gap_eV": {"r²SCAN+rVV10": 2.75, "r²SCAN": 2.8, "PBEsol": 2.32, "LDA": 2.3, "HSE06": 3.43}, "last_filled_and_first_empty_levels'_shifts_from_the_wurtzite_phase_eV": {"HSE06": [-0.46, -0.39]}}}, "r²SCAN+rVV10_structure_of_the_wurtzite_phase": {"cell_A": [[9.517, 0.0, 0.0], [0.0, 10.989, 0.0], [0.0, 0.0, 9.819]], "fractional_positions": {"Al": "0.9888 0.0047 0.9994; 0.1677 0.2387 0.0035; 0.0048 0.1648 0.2523; 0.9925 0.0047 0.5016; 0.1685 0.2401 0.5029; 0.0027 0.1689 0.7510; 0.1785 0.4072 0.7498; 0.0004 0.6734 0.2531; 0.1671 0.9325 0.2474; 0.0007 0.4956 0.5113; 0.9855 0.6701 0.7487; 0.1697 0.9428 0.7511; 0.3313 0.1654 0.2532; 0.4984 0.3987 0.2487; 0.5011 0.2396 0.5180; 0.3397 0.4896 0.9969; 0.5065 0.7668 0.9863; 0.4935 0.9325 0.2494; 0.5051 0.7610 0.5127; 0.4909 0.9264 0.7547; 0.8295 0.2349 0.9969; 0.6623 0.1563 0.2509; 0.6629 0.9967 0.4988; 0.8313 0.2437 0.5064; 0.6703 0.1571 0.7473; 0.8238 0.4105 0.7492; 0.6589 0.5034 0.9874; 0.8336 0.9245 0.2438; 0.6669 0.4997 0.5150; 0.8285 0.7545 0.5032; 0.6635 0.6693 0.7596; 0.8269 0.9179 0.7603", "Be": "0.1748 0.4004 0.2571; 0.3359 0.0060 0.0031; 0.3431 0.0145 0.5110; 0.3226 0.1580 0.7520; 0.5061 0.4148 0.7581; 0.3602 0.6536 0.7664; 0.6663 0.9923 0.0036; 0.8286 0.7642 0.0000", "Zr": "0.0020 0.4971 0.9851; 0.1628 0.7647 0.9651; 0.1729 0.7645 0.5138; 0.4973 0.2366 0.9664; 0.3303 0.6638 0.2237; 0.3390 0.4922 0.5009; 0.8365 0.4104 0.2497; 0.6698 0.6748 0.2328", "N": "0.9989 0.0052 0.1921; 0.1644 0.2524 0.1971; 0.9960 0.1681 0.4440; 0.1550 0.4088 0.4412; 0.9930 0.0035 0.6940; 0.1695 0.2460 0.6930; 0.9982 0.1701 0.9432; 0.1826 0.4040 0.9400; 0.0128 0.5086 0.1963; 0.1544 0.7637 0.1943; 0.9942 0.6630 0.4499; 0.1622 0.9333 0.4412; 0.0000 0.4977 0.7092; 0.1589 0.7598 0.7256; 0.9749 0.6746 0.9391; 0.1651 0.9426 0.9425; 0.3298 0.0061 0.1862; 0.5015 0.2404 0.1896; 0.3374 0.1670 0.4457; 0.5198 0.4037 0.4418; 0.3330 0.0087 0.6838; 0.5035 0.2516 0.7130; 0.3161 0.1519 0.9335; 0.5013 0.4237 0.9342; 0.3306 0.4768 0.1985; 0.4977 0.7708 0.1823; 0.3483 0.6733 0.4378; 0.4944 0.9201 0.4443; 0.3376 0.5053 0.7059; 0.4934 0.7483 0.7057; 0.3467 0.6593 0.9606; 0.4942 0.9285 0.9447; 0.6653 0.9974 0.1909; 0.8318 0.2345 0.1913; 0.6674 0.1637 0.4464; 0.8330 0.4161 0.4602; 0.6647 0.9950 0.6891; 0.8336 0.2477 0.6959; 0.6815 0.1437 0.9382; 0.8176 0.4044 0.9487; 0.6534 0.4911 0.1840; 0.8483 0.7598 0.1881; 0.6649 0.6659 0.4491; 0.8321 0.9161 0.4398; 0.6631 0.5013 0.7048; 0.8256 0.7521 0.6926; 0.6714 0.6729 0.9572; 0.8288 0.9134 0.9503"}}, "notes_on_the_results": {"doubts": ["In the r²SCAN+rVV10 relaxation's own k-point and electronic state, the zinc blende phase lies at 59.3 meV per formula unit, and not 61.8."]}, "run_times": ["one phase's search with PET-MAD, and its r²SCAN+rVV10 relaxations in our DFT code, 6 runs (96 atoms): 106 to 307 s each on 8 vCPUs (AMD EPYC 9755, Intel Xeon).", "one route's r²SCAN+rVV10 relaxations and elastic bands in our DFT code, with starts and steps from PET-MAD (96 atoms): 661 s on 8 vCPUs (AMD EPYC 9755).", "r²SCAN+rVV10 single points in our DFT code, with a search for lower electronic states and Bader charges (96 atoms): 807 s on 8 vCPUs (AMD EPYC 9755).", "the phases, bands and saddle relaxed again in r²SCAN, in our DFT code, with steps from PET-MAD (96 atoms): 468 s on 8 vCPUs (AMD EPYC 9755).", "r²SCAN single points in our DFT code, with a search for lower electronic states (96 atoms): 235 s on 8 vCPUs (AMD EPYC 9755).", "the phases, bands and saddle relaxed again in PBEsol, in our DFT code, with steps from PET-MAD (96 atoms): 409 s on 8 vCPUs (AMD EPYC 9755).", "PBEsol single points in our DFT code, with a search for lower electronic states (96 atoms): 236 s on 8 vCPUs (AMD EPYC 9755).", "the phases, bands and saddle relaxed again in LDA, in our DFT code, with steps from PET-MAD (96 atoms): 353 s on 8 vCPUs (AMD EPYC 9755).", "LDA single points in our DFT code, with a search for lower electronic states (96 atoms): 307 s on 8 vCPUs (AMD EPYC 9755).", "HSE06 single points in our DFT code, with a search for lower electronic states (96 atoms): 60 s on one H100."]}